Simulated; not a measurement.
{"fragment": "Mo(CO)", "formula": "MoCO", "face": "β-Mo₂N(001)", "about": "Part of a network of reactions for the thermal atomic layer deposition of Mo2N on itself. The slab was cut from the crystal at rev-vdW-DF2's lattice (a = 4.244, c = 7.987 Å), and is 10.3 Å thick, with its lowest 67% of atoms held and Mo and N outermost. In rev-vdW-DF2 it had the lowest surface energy of 12 endings with the film's own formula, of 8 low-index faces that aren't polar, each in its smallest cell. In rev-vdW-DF2's tests of this slab with Cl, CO and an adatom, a finer k-mesh than the energies' moved an energy of adsorption by up to 0.03 eV (1.3%), a wider cell (where the site was the same) by 0.01 eV (0.4%), and more held layers by 0.01 eV (0.6%), where the percentages are of those energies' mean size. In rev-vdW-DF2 3.5% of the bulk crystal's phonon modes are imaginary, down to 125i cm⁻¹, so it may distort, though this slab didn't. By that functional's static energies this ending would take up more N wherever the film is stable, so a lone fragment here binds to a face that would probably be partly covered. Vibrations are taken on a rigid slab, so by the reduced mass the stretch of a bond to one of its N, other than H's, can be a quarter or more too low. The film is taken to be this form of the crystal, though it may grow in another, or be amorphous.", "method": "Plane-wave PAW DFT. rev-vdW-DF2 made the structures and vibrations, from starts that learned potentials proposed, and r²SCAN+rVV10, optB88-vdW and RPBE are single points on those structures. optB88-vdW is close kin to rev-vdW-DF2, so their agreement shows little, and RPBE has no dispersion, so it binds large fragments too weakly. A star marks what is adsorbed. Each fragment is alone in its cell on a clean face, where a film that grows is crowded and rough. Energies are electronic, with no zero-point energy unless they say so. The slab is Mo72N36, with its lowest 72 atoms held, in a cell of 1.08 nm² by 27.5 Å, with a dipole correction. Its k-mesh is 2×2 shifted for structures and 3×3 shifted for energies, which are extrapolated from a Gaussian smearing of 0.2 eV. Each energy had a search for lower electronic states. rev-vdW-DF2's also tested for a magnet, and the other methods have spin only where it found one. Free molecules and solids were relaxed in rev-vdW-DF2 too, in cells and meshes of their own, and each method has one cutoff for them and the slab. Atoms count as bonded within 1.22 times the sum of their covalent radii plus 0.1 Å, and hollows of different stacking aren't told apart. Wavenumbers are with the slab held still, so by the reduced mass the stretch of a bond to one of its atoms is too low, by up to about half where that atom is much the lighter.", "search": "The learned potential PET-MAD relaxed 112 starts, which were made by docking it at random sites. It then tried 64 changes to the lowest. Another learned potential relaxed 144 more starts. DFT relaxed 5 of the proposed structures.", "known_errors": ["Against 9 binding energies of H, O and small molecules on Ru, Rh and Ir, derived from measurements, the mean absolute error was 0.33 eV (29% of the mean size) in rev-vdW-DF2, 0.49 (43%) in r²SCAN+rVV10, 0.33 (29%) in optB88-vdW and 0.29 (25%) in RPBE. In rev-vdW-DF2, all of them were too strong. RPBE's error is mostly that of NH₃ and two alkanes, which it binds too weakly or not at all. In rev-vdW-DF2, 7 differences between them of over 0.2 eV (0.61 on average) were 25% off, and 100% had the right sign. So rev-vdW-DF2 missed our pass mark (0.2 eV and 25%, with differences under 50% off and 85% right in sign). Trends between faces are barely tested. No measured case had a halogen, a precursor or a large ligand, or was on Mo or a compound.", "In all 26 whole reactions that were checked against tabulated enthalpies (of metal halides, carbonyls and RuO₄), all four methods put the way from the gaseous precursor to the film too far uphill, by a mean 1.6 to 1.9 eV a molecule (47% to 57% of the mean size). Their spread doesn't show this error, and how it's shared among the steps is unknown.", "A random 75 early fragments were searched again, about three times as hard and from another seed. In rev-vdW-DF2 that found a state over 0.1 eV lower (3% of a mean formation energy) in 6 of them, by at most 0.8 eV. The larger ones among them had had about 50 to 65 starts on PET-MAD, where later ones have 112."], "formation_energy_eV": {"reaction": "Mo(solid) + CH4(g) + H2O(g) → Mo(CO)* + 3 H2(g)", "rev-vdW-DF2": 2.7, "r²SCAN+rVV10": 2.88, "optB88-vdW": 2.5, "RPBE": 3.3, "range": "0.80 eV, 28% of their mean size (0.38 eV without RPBE)", "signs": "agree"}, "in_rev-vdW-DF2": {"bonded": "Mo to 3 Mo and 1 N; C to 1 Mo; O to 1 Mo", "bonds_to_the_slab_Å": {"Mo1–N(s)": [2.13], "Mo1–Mo(s)": [2.34, 2.7, 3.29], "C2–Mo(s)": [2.61], "O3–Mo(s)": [2.19]}, "own_bonds_Å": {"Mo1–C2": 1.92, "C2–O3": 1.23}, "bader_charge_e": -0.3, "bader_charges_e": {"Mo1": 0.52, "C2": 0.37, "O3": -1.19}, "work_function_eV": {"clean": 4.15, "with_it": 4.29}, "d_band_centre_of_the_bonded_atoms_when_clean_eV": -0.32, "largest_move_of_a_slab_atom_Å": 0.26, "wavenumbers_cm-1": "76 105 141 228 264 339 412 515 1486", "poses_and_their_eV_above_it_on_the_structures_mesh": [["Mo to 3 Mo and 1 N; C to 2 Mo; O to 1 Mo", 0.0], ["Mo to 3 Mo and 1 N; C to 1 Mo; O to 1 Mo", 0.0], ["Mo to 3 Mo and 1 N; C to 2 Mo; O to 2 Mo", 0.09], ["Mo to 4 Mo; C to 1 Mo", 0.22], ["Mo to 5 Mo", 0.29]], "structure_Å": "Mo1 0.00 0.00 1.62; C2 1.83 -0.47 1.93; O3 3.04 -0.72 1.86; Mo(s) 0.66 -1.16 -0.29; N(s) -1.08 0.49 -0.14; Mo(s) 0.66 1.89 -0.20; Mo(s) -2.45 -1.15 -0.24; Mo(s) 3.58 -1.07 -0.23"}, "run_times": ["a search for a fragment's poses with the learned potential PET-MAD (111 atoms): 759 s on 16 vCPUs (AMD EPYC).", "relaxations with a learned potential, and not DFT (111 atoms): 25 s on one shared H100.", "rev-vdW-DF2 relaxation of a slab, 6 runs (108 to 111 atoms): 56 to 467 s each on 16 vCPUs (AMD EPYC, Intel Xeon).", "rev-vdW-DF2 single point on a slab, with a search for lower electronic states, 4 runs (108 to 111 atoms): 31 to 1,487 s each on 16 vCPUs (AMD EPYC, Intel Xeon).", "r²SCAN+rVV10 single point on a slab, with a search for lower electronic states, 2 runs (108 to 111 atoms): 227 to 1,289 s each on 16 vCPUs (AMD EPYC, Intel Xeon).", "optB88-vdW single point on a slab, with a search for lower electronic states, 2 runs (108 to 111 atoms): 95 to 230 s each on 16 vCPUs (Intel Xeon).", "RPBE single point on a slab, with a search for lower electronic states, 2 runs (108 to 111 atoms): 73 to 122 s each on 16 vCPUs (AMD EPYC, Intel Xeon).", "rev-vdW-DF2 force constants of an adsorbate by finite differences in the DFT code (111 atoms): 552 s on 16 vCPUs (AMD EPYC)."]}